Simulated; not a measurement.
{"formula": "MgPd5Se", "space_group": "P4/mmm", "property": "orbital make-up of the electronic states", "method": {"name": "r²SCAN, with Löwdin's projections of the states", "program": "our DFT code", "known_error": "In our tests on 61 crystals, our DFT code and VASP agreed within 0.05 eV on a centre and 1 point on a share nine times in ten, but another choice of orbitals often changes a share by 10 to 60% of itself, and typically moves a centre by 0.1 eV, or by 0.3 for an early metal's d and 0.7 for a metal's p."}, "notes": ["Our DFT code projects the states on free atoms' orbitals, made orthogonal by Löwdin's method, and our own script averages over energy, so counts and shares are approximate.", "A shell's centre is the mean energy of the middle 80% of its filled states, over all its element's atoms, and its marks are the means around their 10% and 90% points. Its count includes its share of the bonds, so a formally empty shell has one too.", "Energies are from the Fermi level, and states are counted down to −12 eV, or −17 for Se 4p. A shell may have gaps between its marks, so its centre is a mean and needn't be a level. Weight in a distant band can pull a mark far out, and the centre too.", "Densities of states are of both spins, and are converged to about 5%, except beside narrow peaks and in dips. Those at the Fermi level are averaged over about 0.1 eV, so beside a steep edge they take in its tail.", "The rest of the states lies in shells that aren't named, such as most elements' outer s, or in no orbital, as between the atoms. Most metals' empty p shells aren't projected on, so their neighbours' counts and shares take in part of that weight.", "These states are calculated without spin–orbit coupling, which would split Se 4p."], "values": {"filled_shells": {"Pd 4d": {"electrons_per_atom": 9.4, "centre_eV": -2.83, "lower_mark_eV": -4.7, "upper_mark_eV": -1.2}, "Se 4p": {"electrons_per_atom": 4.2, "centre_eV": -5.66, "lower_mark_eV": -7.0, "upper_mark_eV": -1.2}}, "states_at_the_fermi_level_per_eV_per_atom": 0.35, "mean_states_per_eV_per_atom_in_ranges_from_the_fermi_level": {"−1.5 to 0 eV": 0.79, "−0.3 to 0 eV": 0.26, "0 to 0.3 eV": 0.32, "0 to 1.5 eV": 0.35}, "shares_at_the_fermi_level_percent": {"Pd 4d": 60, "Se 4p": 21, "the rest": 19}, "states_at_the_fermi_level_per_eV_per_atom_of_its_element": {"Pd 4d": 0.29, "Se 4p": 0.51}}, "structure": {"cell": {"a": 3.991, "c": 7.02}, "sites": [["Mg", "1a", 0, 0, 0], ["Pd", "1c", 0.5, 0.5, 0], ["Pd", "4i", 0, 0.5, 0.2772], ["Se", "1d", 0.5, 0.5, 0.5]], "relaxed_in": "r²SCAN", "starting_structure": "a calculated one, made by putting other elements into a structure from the Materials Project or the Crystallography Open Database and relaxing it with the learned potential PET-OMat"}, "ground_state": {"method": "r²SCAN", "program": "our DFT code", "energy_above_hull_meV_per_atom": 0, "magnetic_order": "none"}, "notes_on_the_results": {"notes": ["Within 1.5 eV of the Fermi level the density of states, per eV and atom and averaged over about 0.1 eV, is highest (1.55) at the lower end of that range. Within 1.5 eV of the Fermi level it is lowest (0.22) at −0.25 eV."]}, "run_times": {"this_property": ["Our DFT code, r²SCAN single point with density of states (7 atoms, 405 k-points, 2,890-point k-mesh for the density of states): 38 s on 4 vCPUs (AMD EPYC)."]}}